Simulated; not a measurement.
{"formula": "BiSbTe3", "space_group": "P2/m", "property": "a dopant's or impurity's charge states, levels and formation energy", "of": {"defect": "Re on Bi's site"}, "series": ["Guests on Bi's site in BiSbTe3 (P2/m)", "Re on Bi's site in different crystals"], "results": {"r²SCAN+rVV10": {"method": {"name": "r²SCAN+rVV10 supercell at one k-point, searched from several starting structures in PBEsol, corrected for its size, and set against HSE06's band edges, with the energies of the states that are stable or nearly so from a larger supercell of 100 atoms at four k-points", "program": "VASP 6.6.1 for the supercells and the alignment of the band edges, and our DFT code for the host's permittivities, gap in HSE06 and competing phases, with our own scripts for the search, the relaxations and the size correction", "known_error": "As it's run here, against 33 measured levels of 4d and 5d metals on a site (21 in Si or Ge), this method was 0.18 eV off on average, or 14% of the gap (35% at worst), and mostly too high, where guessing mid-gap is 26% off. Any that it didn't find in the gap (5) count as at its edge. That passed our mark. For impurities of all sorts it missed our pass mark in Ge, since it lacked over a fifth of the levels and it often mistook the change from one guest to another: 29 levels were 24% of the gap off on average, and mostly too high. The tests of the method as it's run here weren't blind: the calculation, and our rules for which values count, were refined after results on those cases had been seen, though nothing was fitted to them. Formation energies were checked only for 8 interstitial 3d metals in Si, and were 0.43 eV (16%) from measured ones on average, and mostly too low.", "formation_energies": "They are VASP's, all raised by 0.02 eV, which is our DFT code's difference from it on single points at a charge of +1, each with its own elements. That is because VASP's PAW files here are lighter."}, "values": {"host_band_gap_in_HSE06_eV": 0.6, "stable_charges": [1, 0, -1], "transition_levels": [{"charges": "+1/0", "above_valence_band_eV": 0.44, "below_conduction_band_eV": 0.17}, {"charges": "0/-1", "above_valence_band_eV": 0.58, "below_conduction_band_eV": 0.03}], "formation_energy_with_fermi_level_at_valence_band_top_eV": {"+3": 1.95, "+2": 1.81, "+1": 1.54, "0": 1.98, "-1": 2.56, "-2": 3.27}, "formation_energy_with_fermi_level_in_mid_gap_eV": 1.84, "growth_for_these_energies": {"favours_the_defect": "most", "chemical_potentials_from_elements_at_0_K_eV": {"Re": -0.07, "Bi": -0.34}, "in_equilibrium_with": ["elemental Sb", "solid Sb₂Te₃ from the Materials Project", "solid Re₂Te₅", "solid Bi₂Te₃ from the Materials Project"]}, "unpaired_electrons": {"+1": 3, "0": 2, "-1": 1}, "capture_of_a_carrier": {"check_of_the_relaxation_energy": {"method": "r²SCAN+rVV10 in VASP, on its own structures, corrected for each cell's size", "in_the_first_supercell_at_one_k_point_eV": 0.08, "in_100_atoms_with_four_k_points_eV": 0.05}, "charge_before": 0, "captures": "hole", "zero_phonon_line_eV": 0.44, "relaxation_energy_eV": 0.08, "mean_phonon_energy_meV": null, "huang_rhys_factor": null, "classical_barrier_to_nonradiative_capture_eV": null, "emission_peak_if_radiative_eV": 0.36, "emission_width_at_300_K_eV": 0.15}}, "bader_charges": {"method": "Bader's partition of r²SCAN+rVV10's density in our DFT code, on VASP's structures and spins, in units of e. They are usually much smaller than formal charges.", "by_the_cell's_charge": {"+1": {"guest": 0.55, "atom_that_it_replaces": 0.77, "nearest_neighbours": [{"element": "Te", "count": 6, "mean_charge": -0.4, "in_the_perfect_crystal": -0.5}]}, "0": {"guest": 0.44, "atom_that_it_replaces": 0.77, "nearest_neighbours": [{"element": "Te", "count": 6, "mean_charge": -0.41, "in_the_perfect_crystal": -0.5}]}, "−1": {"guest": 0.34, "atom_that_it_replaces": 0.77, "nearest_neighbours": [{"element": "Te", "count": 6, "mean_charge": -0.42, "in_the_perfect_crystal": -0.5}]}}}, "second_code": {"method": "Our DFT code repeated the stable states in r²SCAN+rVV10 as single points on VASP's structures and spins, with its own PAW files and its own energies of the elements. It then searched each for a lower electronic state, with the spin free and the atoms held. The structures, the band edges, any change in a larger supercell and any hydrogen-like estimate are taken from the first calculation, so those aren't checked.", "levels_above_valence_band": {"(+1/0)": {"VASP_eV": 0.44, "dft_eV": 0.45, "difference_as_percent_of_the_gap": 1.8}, "(0/−1)": {"VASP_eV": 0.58, "dft_eV": 0.6, "difference_as_percent_of_the_gap": 3.6}}, "formation_energy_from_the_elements_in_mid_gap": {"VASP_eV": 2.1, "dft_eV": 2.12, "difference_as_percent": 1.0}, "search_by_charge": {"+1": "It found no state more than 0.05 eV lower.", "0": "It found no state more than 0.05 eV lower.", "−1": "It found no state more than 0.05 eV lower."}}}, "HSE06": {"method": {"name": "HSE06 supercell at one k-point, with the atoms relaxed from where r²SCAN+rVV10 left them after a search in PBEsol, and corrected for its size, with r²SCAN+rVV10's changes of energy in a larger supercell of 100 atoms at four k-points", "program": "Our DFT code, after the semilocal runs in VASP 6.6.1, with our own scripts for the search, the relaxations and the size correction", "known_error": "As it's run here, against 33 measured levels of 4d and 5d metals on a site (21 in Si or Ge), this method was 0.12 eV off on average, or 10% of the gap (32% at worst), and mostly too high, where guessing mid-gap is 26% off. Any that it didn't find in the gap (6) count as at its edge. That passed our mark. For impurities of all sorts it missed our pass mark in Ge, since it lacked over a fifth of the levels and it often mistook the change from one guest to another: 30 levels were 24% of the gap off on average, and mostly too high. The tests of the method as it's run here weren't blind: the calculation, and our rules for which values count, were refined after results on those cases had been seen, though nothing was fitted to them."}, "values": {"host_band_gap_eV": 0.63, "stable_charges": [1, 0], "transition_levels": [{"charges": "+1/0", "above_valence_band_eV": 0.45, "below_conduction_band_eV": 0.19}], "capture_of_a_carrier": {"check_of_the_relaxation_energy": {"method": "r²SCAN+rVV10 in VASP, on its own structures, corrected for each cell's size", "in_the_first_supercell_at_one_k_point_eV": 0.08, "in_100_atoms_with_four_k_points_eV": 0.05}, "charge_before": 0, "captures": "hole", "zero_phonon_line_eV": 0.45, "relaxation_energy_eV": 0.09, "mean_phonon_energy_meV": null, "huang_rhys_factor": null, "classical_barrier_to_nonradiative_capture_eV": null, "emission_peak_if_radiative_eV": 0.36, "emission_width_at_300_K_eV": 0.16}}}, "DD-RSH-CAM": {"method": {"name": "DD-RSH-CAM supercell at one k-point, with the atoms relaxed from where r²SCAN+rVV10 left them after a search in PBEsol, and corrected for its size, with r²SCAN+rVV10's changes of energy in a larger supercell of 100 atoms at four k-points", "program": "Our DFT code, after the semilocal runs in VASP 6.6.1, with our own scripts for the search, the relaxations and the size correction", "known_error": "As it's run here, against 31 measured levels of 4d and 5d metals on a site (21 in Si or Ge), this method was 0.17 eV off on average, or 13% of the gap (32% at worst), and mostly too high, where guessing mid-gap is 25% off. Any that it didn't find in the gap (6) count as at its edge. That passed our mark. It gave no value for 2 more. For impurities of all sorts it missed our pass mark in Ge, since it lacked over a fifth of the levels and it often mistook the change from one guest to another: 30 levels were 23% of the gap off on average, and mostly too high. The tests of the method as it's run here weren't blind: the calculation, and our rules for which values count, were refined after results on those cases had been seen, though nothing was fitted to them."}, "values": {"host_band_gap_eV": 0.47, "stable_charges": [1, 0], "transition_levels": [{"charges": "+1/0", "above_valence_band_eV": 0.36, "below_conduction_band_eV": 0.11}]}}}, "agreement": "The functionals r²SCAN+rVV10, HSE06 and DD-RSH-CAM agree that this defect can turn positive (a donor level), but not on whether it can also turn negative (an acceptor level): in r²SCAN+rVV10 it is stable at a charge of +1, 0 and −1; in HSE06 and DD-RSH-CAM at +1 and 0. A level counts here however deep it is, and needn't dope the crystal. The one level that can be compared is (+1/0): r²SCAN+rVV10, HSE06 and DD-RSH-CAM put it 73%, 71% and 77% of the way up their gaps, and differ by 6% of the gap. These results aren't independent: the hybrids start from r²SCAN+rVV10's structures and spins, or from each other's, and try no other charge, and r²SCAN+rVV10 takes HSE06's band edges.", "formation_energy_from_the_elements_in_mid_gap": {"about": "The guest comes from its element at 0 K, and any atom that it replaces returns to its own, so no compound limits their chemical potentials. The Fermi level is in the middle of HSE06's gap, and each method has its own lowest charge there. The elements have r²SCAN's structures and magnetic orders in each method, but for weak moments and moves worth under 0.05 eV, and any change that r²SCAN found in a larger supercell is added in each. Unless it's noted otherwise, the r²SCAN and rev-vdW-DF2 values are VASP's, shifted by our DFT code's difference from it on single points in r²SCAN. The HSE06 value comes from the same code and supercells as its levels, with no dispersion forces. The rev-vdW-DF2 value comes from single points in VASP on r²SCAN's structures and spins, at each charge within 0.5 eV of the lowest in r²SCAN. HSE06's and rev-vdW-DF2's formation energies haven't been checked against measurements. HSE06's value rests on elemental Re, and a hybrid is poorly suited to a metal with partly filled d bands.", "r²SCAN+rVV10": {"program": "VASP, shifted towards our DFT code", "charge": 1, "energy_eV": 2.12}, "HSE06": {"program": "our DFT code", "charge": 1, "energy_eV": 1.76, "by_charge_with_fermi_level_at_valence_band_top_eV": {"+1": 1.44, "0": 1.89}}, "rev-vdW-DF2": {"program": "VASP, shifted towards our DFT code", "charge": 1, "energy_eV": 2.44}, "agreement": {"on_the_sign": "they agree", "spread_eV": 0.68, "spread_as_percent_of_the_mean_size": 32}}, "explaining_quantities": {"about": "These are for the first supercell, and the charges that came out stable, except those whose energy is only an estimate. Each functional relaxes from the last one's structure, and stops once it's predicted to gain under 8 meV more (16 in r²SCAN, after its first step), so distances may be a few hundredths of an Å off its own minimum, or still the last one's. One k-point can split bonds that should be equal, by as much as 6% for a soft centre in a narrow gap, and so a splitting of that size doesn't show a real distortion. A guest's move off its site may be false too. Orbitals are Kohn–Sham ones at the supercell's one k-point, which misses the band edges, and count from that functional's own valence-band top with no correction for the cell's charge, so they aren't transition levels. The nearest atoms needn't all be bonded.", "host_band_edges_on_r²SCAN+rVV10's_structure_with_the_mean_potentials_aligned": {"r²SCAN+rVV10": {"valence_band_top_eV": 0.0, "conduction_band_bottom_eV": 0.44}, "HSE06": {"valence_band_top_eV": -0.16, "conduction_band_bottom_eV": 0.44}}, "host_static_permittivity_in_r²SCAN_principal_values": [27.1, 157.0, 159.9], "r²SCAN+rVV10": {"moments_and_shares": "within VASP's atomic spheres", "nearest_atoms_of_the_replaced_atom_Å": {"Te": [3.05, 3.06, 3.09, 3.22, 3.22, 3.24]}, "by_charge": {"+1": {"nearest_atoms_Å": {"Te": [2.74, 2.75, 2.76, 2.78, 2.79, 2.79]}, "guest_off_its_site_Å": 0.26, "largest_move_of_a_host_atom_Å": 0.5, "the_cell's_moment_μB": 3, "moment_on_the_guest_μB": 2.03, "highest_filled_orbital": {"eV": -0.12, "percent_on_the_guest": 13}, "lowest_empty_orbital": {"eV": 0.41, "percent_on_the_guest": 56}}, "0": {"nearest_atoms_Å": {"Te": [2.69, 2.73, 2.73, 2.8, 2.8, 2.81]}, "guest_off_its_site_Å": 0.23, "largest_move_of_a_host_atom_Å": 0.53, "the_cell's_moment_μB": 2, "moment_on_the_guest_μB": 1.48, "highest_filled_orbital": {"eV": 0.18, "percent_on_the_guest": 56}, "lowest_empty_orbital": {"eV": 0.55, "percent_on_the_guest": 39}}, "-1": {"nearest_atoms_Å": {"Te": [2.68, 2.69, 2.7, 2.81, 2.82, 2.84]}, "guest_off_its_site_Å": 0.19, "largest_move_of_a_host_atom_Å": 0.51, "the_cell's_moment_μB": 1, "moment_on_the_guest_μB": 0.88, "highest_filled_orbital": {"eV": 0.34, "percent_on_the_guest": 52}, "lowest_empty_orbital": {"eV": 0.67, "percent_on_the_guest": 20}}}}, "HSE06": {"moments_and_shares": "Hirshfeld's and Voronoi's, in our DFT code", "nearest_atoms_of_the_replaced_atom_Å": {"Te": [3.04, 3.06, 3.08, 3.21, 3.21, 3.23]}, "by_charge": {"+1": {"nearest_atoms_Å": {"Te": [2.74, 2.75, 2.75, 2.76, 2.76, 2.77]}, "guest_off_its_site_Å": 0.29, "largest_move_of_a_host_atom_Å": 0.52, "the_cell's_moment_μB": 3, "moment_on_the_guest_μB": 2.07, "highest_filled_orbital": {"eV": -0.13, "percent_on_the_guest": 5}, "lowest_empty_orbital": {"eV": 0.8, "percent_on_the_guest": 34}}, "0": {"nearest_atoms_Å": {"Te": [2.7, 2.73, 2.73, 2.77, 2.78, 2.8]}, "guest_off_its_site_Å": 0.27, "largest_move_of_a_host_atom_Å": 0.52, "the_cell's_moment_μB": 2, "moment_on_the_guest_μB": 1.5, "highest_filled_orbital": {"eV": 0.14, "percent_on_the_guest": 37}, "lowest_empty_orbital": {"eV": 0.9, "percent_on_the_guest": 12}}}}, "DD-RSH-CAM": {"moments_and_shares": "Hirshfeld's and Voronoi's, in our DFT code", "nearest_atoms_of_the_replaced_atom_Å": {"Te": [3.05, 3.06, 3.09, 3.22, 3.22, 3.24]}, "by_charge": {"+1": {"nearest_atoms_Å": {"Te": [2.74, 2.75, 2.76, 2.77, 2.77, 2.78]}, "guest_off_its_site_Å": 0.3, "largest_move_of_a_host_atom_Å": 0.52, "the_cell's_moment_μB": 3, "moment_on_the_guest_μB": 2.16, "highest_filled_orbital": {"eV": -0.18, "percent_on_the_guest": 4}, "lowest_empty_orbital": {"eV": 0.64, "percent_on_the_guest": 32}}, "0": {"nearest_atoms_Å": {"Te": [2.7, 2.73, 2.73, 2.78, 2.78, 2.8]}, "guest_off_its_site_Å": 0.27, "largest_move_of_a_host_atom_Å": 0.54, "the_cell's_moment_μB": 2, "moment_on_the_guest_μB": 1.56, "highest_filled_orbital": {"eV": 0.1, "percent_on_the_guest": 38}, "lowest_empty_orbital": {"eV": 0.72, "percent_on_the_guest": 11}}}}}, "structure": {"host": {"relaxed_in": "r²SCAN+rVV10", "relaxed_by": "our DFT code", "cell": {"a": 7.526, "b": 4.339, "c": 10.692, "beta": 103.61}, "sites": [["Bi", "2m", 0.3967, 0, 0.1951], ["Sb", "2n", 0.1013, 0.5, 0.8084], ["Te", "1a", 0, 0, 0], ["Te", "1e", 0.5, 0.5, 0], ["Te", "2m", 0.2064, 0, 0.646], ["Te", "2n", 0.2771, 0.5, 0.3604]], "starting_structure": "an ordered model of a disordered alloy, made by putting other elements into a structure from the Materials Project or the Crystallography Open Database and relaxing it with the learned potential PET-OMat"}, "defect_in_r²SCAN+rVV10": {"supercell_vectors_Å": [[-7.526, 8.678, 0.004], [5.016, 4.339, 10.388], [2.51, 8.678, -10.393]], "the_16_nearest_atoms_from_the_guest_by_charge_Å": {"+1": [["Te", 2.23, -0.01, 1.6], ["Te", -1.13, -1.88, 1.66], ["Te", -1.11, 1.88, 1.69], ["Te", -2.27, 0.0, -1.6], ["Te", 1.14, 1.97, -1.6], ["Te", 1.14, -1.97, -1.62], ["Sb", -3.7, 2.15, 0.22], ["Sb", -3.74, -2.14, 0.22], ["Bi", 0.02, -4.32, 0.25], ["Bi", 0.01, 4.34, 0.25], ["Sb", 3.75, -2.19, 0.2], ["Sb", 3.77, 2.2, 0.23], ["Sb", -1.26, 2.17, -3.77], ["Sb", -1.25, -2.18, -3.79], ["Bi", 2.53, 0.0, -3.82], ["Te", -4.91, -0.02, 1.91]], "0": [["Te", 2.22, -0.03, 1.53], ["Te", -1.12, -1.89, 1.62], ["Te", -1.11, 1.88, 1.64], ["Te", 1.14, 1.97, -1.63], ["Te", 1.14, -1.97, -1.63], ["Te", -2.27, 0.01, -1.66], ["Sb", -3.7, 2.15, 0.17], ["Sb", -3.73, -2.14, 0.19], ["Bi", 0.02, -4.33, 0.21], ["Bi", 0.0, 4.34, 0.21], ["Sb", 3.76, 2.18, 0.22], ["Sb", 3.76, -2.2, 0.18], ["Sb", -1.28, 2.17, -3.76], ["Sb", -1.25, -2.18, -3.8], ["Bi", 2.51, -0.01, -3.84], ["Te", -4.9, -0.01, 1.87]], "-1": [["Te", 2.21, -0.04, 1.52], ["Te", -1.1, 1.88, 1.58], ["Te", -1.12, -1.89, 1.58], ["Te", 1.14, 1.96, -1.66], ["Te", 1.15, -1.96, -1.67], ["Te", -2.29, 0.01, -1.68], ["Sb", -3.72, 2.16, 0.16], ["Sb", -3.74, -2.15, 0.16], ["Bi", 0.01, -4.33, 0.18], ["Sb", 3.76, 2.17, 0.18], ["Sb", 3.75, -2.18, 0.14], ["Bi", 0.0, 4.35, 0.18], ["Sb", -1.28, 2.18, -3.76], ["Sb", -1.26, -2.16, -3.82], ["Bi", 2.5, -0.01, -3.87], ["Te", -4.92, -0.01, 1.85]]}}}, "notes": {"on all the methods": ["Charges from +4 to −2 were calculated, in a supercell of 50 atoms whose images lie 11.5 Å apart. There, at one mean-value k-point, away from Γ, VASP relaxed 69 defect structures with PBEsol, and then, with r²SCAN+rVV10, the best at each charge that the defect held. A relaxation stops, often at its first step in the second functional, once it is predicted to gain under 4 meV more in the first or 8 meV in the second (16 after its first step), and that gain is counted. One that runs out of steps may have up to 50 meV left. The size correction (after Kumagai and Oba) uses a static permittivity of 27 to 160 by axis. Across a direct gap of only 0.47 eV that permittivity may be too large, and so the correction too small. It may also be unconverged. Of the structures in PBEsol, 24 began from random distortions, at charges of +3, +2, +1, 0, −1 and −2. Where PBEsol left other forms near the best there, the lowest few were relaxed in r²SCAN+rVV10 too. That stage found no clearly lower state that is counted.", "Only the nearest neighbours are listed, so longer bonds may be left out.", "Every value leaves out spin–orbit coupling, which in r²SCAN+rVV10 narrows the host's gap by 0.35 eV (78%). It is strong in the 5d shell of Re, so any level or spin that involves that shell is less sure.", "The host was relaxed with its symmetry kept. On a coarser k-mesh that both codes took, VASP's gap with the supercell's PAW files differs from our DFT code's in HSE06 by −0.069 eV (−11.4%), and in DD-RSH-CAM by −0.055 eV (−11.9%). The conduction-band bottom is set by our DFT code's gap, so depths below it from VASP's cells would change by as much against VASP's own.", "DD-RSH-CAM's share of exact exchange comes from the electronic permittivity in r²SCAN, and wasn't made self-consistent. Fitted to the screening in the random-phase approximation on r²SCAN's bands, its inverse range is 1.17 Å⁻¹.", "Spin–orbit coupling closes the host's gap in r²SCAN, or nearly does, and may invert its bands, so that gap's change may understate how far the edges move.", "The search can still miss a lower structure. In 91 settled defects of a random sample, twelve further random starting structures at each charge that they held lowered the least energy at some Fermi level by over 0.1 eV in 11, in r²SCAN's first supercell. The median of those falls was 0.4 eV (17% of the gap), and the largest 1.9 eV. Counting unstable charges too, 27 of 424 states fell by over 0.1 eV. This record's values include no such further random structures.", "To scale any error here, 0.1 eV is 17% of this crystal's gap in HSE06. The tests and other runs of ours that the methods' notes cite mostly used earlier builds of the programs."], "on r²SCAN+rVV10": ["Aligned by the mean electrostatic potential, HSE06's valence-band top lies 0.16 eV below r²SCAN+rVV10's, and its conduction-band bottom 0.01 eV above r²SCAN+rVV10's, whose gap is 0.44 eV with the supercell's settings. Unless it is said below, a deep level stays put while those edges move, so its depth changes by that edge's shift.", "With r²SCAN+rVV10, VASP also relaxed the states that are stable or nearly so in a larger supercell, of 100 atoms whose images lie 15.1 Å apart, and corrected them likewise. That changed their energies by +0.25 eV at +3, +0.28 eV at +2, +0.08 eV at +1, +0.08 eV at 0, +0.03 eV at −1 and 0.00 eV at −2. In that cell they and the perfect crystal were last relaxed with four k-points in place of one, which by itself changed their energies by up to 0.05 eV, except that a state with a trapped or a widely spread carrier kept one, and takes that change from a state without it. The results include those changes, while the structures and the relaxation that follows a capture are the first cell's. Any other charge takes the change of the nearest one that was repeated. Counting from the valence-band top, the first cell alone gave (+1/0) at 0.44 eV.", "At a charge of +1, with three unpaired electrons and 79% of the atoms' spin on one Re, it has 6 Te at 2.74 to 2.79 Å, where Bi had 6 Te at 3.06 to 3.23 Å, and lies 0.3 Å off the site. At a charge of 0, with two unpaired electrons and 83% of the atoms' spin on one Re, it has 6 Te at 2.69 to 2.81 Å, where Bi had 6 Te at 3.06 to 3.23 Å. At a charge of −1, with one unpaired electron and 83% of the atoms' spin on one Re, it has 6 Te at 2.68 to 2.84 Å, where Bi had 6 Te at 3.06 to 3.23 Å.", "These energies put the crystal 2 meV per atom above its competing phases of other formulas, which is within the functional's error, so it is taken as level with them, which narrows the chemical potentials' range or fixes them.", "At a charge of 0 the defect can capture a hole from the valence-band top, which frees 0.44 eV. The atoms then move, by 1.7 amu^½ Å in mass-weighted distance, and give 0.08 eV to phonons, so the emission peaks at 0.36 eV. Of that relaxation, 0.04 eV is the correction for the cell's size, mostly for the ions' polarisation beyond it. The motion and its forces are only those within the cell. They relax too little within the cell for the phonons' energy to be told from noise, but by a classical estimate the band is 0.15 eV wide at half its height at 300 K. As it came, that energy is 14 meV, for a Huang–Rhys factor of 5.6, which is only for information. The two states' parabolas cross 0.40 eV up, which is the classical barrier to capture without light. Any error in HSE06's gap passes into these energies. This isn't the light of a transition within Re's own d or f shells, which wasn't calculated. With so little relaxation the barrier can't be told from noise either. In our tests of an earlier version of this method in GaN, emission peaks were 0.15 to 0.9 eV too low, or 4 to 26% of its gap.", "Where Re has a partly filled d or f shell, its levels are less sure, since r²SCAN misplaces such a shell.", "These numbers aren't settled, and are only for information. With the Fermi level at the valence-band top, the formation energy came out at 2.28 eV at a charge of +4.", "At a charge of +3 and +2, where it isn't stable, the last carriers may be the band's own, which only so small a cell holds near the defect. The level (0/−1) lies so near the conduction-band bottom that the charge −1 may not be stable. The charge 0 is stable by only 0.07 eV, which is within this method's error, so it may not be stable at all.", "The chemical potentials rest on energies at 0 K in r²SCAN+rVV10, by our DFT code, of the elements, the host and any competing phases, each relaxed within its symmetry and searched for lower magnetic states in small cells. Those phases were picked from lists of known and predicted crystals by earlier calculations and learned potentials' estimates, so one may have been missed. Unmeasured cells that seem to be only the host with a little of the guest weren't counted."], "on HSE06": ["Our DFT code then relaxed the perfect cell and seven of the defect's structures in HSE06, on the same lattice but without dispersion forces. The perfect cell's atoms moved by up to 0.05 Å, which gained 0.05 eV, and the defect's structures were given the same moves beforehand. The valence-band top and the gap of 0.63 eV are HSE06's by our DFT code for the crystal's own cell, whose atoms were relaxed likewise, but on a k-mesh and with its symmetry kept. That widened the gap by 0.03 eV.", "At each structure's end our DFT code searched for a lower electronic state, with the net spin free. The atoms were held in that search, so it can miss a state that is lower only once they have moved. For the states that count it found none more than 0.03 eV lower.", "With r²SCAN+rVV10, VASP also relaxed the states that are stable or nearly so in a larger supercell, of 100 atoms whose images lie 15.1 Å apart, and corrected them likewise. That changed their energies by +0.25 eV at +3, +0.28 eV at +2, +0.08 eV at +1, +0.08 eV at 0, +0.03 eV at −1 and 0.00 eV at −2. In that cell they and the perfect crystal were last relaxed with four k-points in place of one, which by itself changed their energies by up to 0.05 eV, except that a state with a trapped or a widely spread carrier kept one, and takes that change from a state without it. HSE06 wasn't run in that cell, and its energies at those charges are given the same changes. Any other charge takes the change of the nearest one that was repeated.", "As the Fermi level rises through the gap, the defect's charge goes from +1 to 0. (+1/0) lies 0.45 eV above the valence-band top and 0.19 eV below the conduction-band bottom. No negative state was found to be stable in the gap (though the crossing (0/−1) lies only 0.01 eV inside the conduction band).", "Counting from the valence-band top, the study from r²SCAN+rVV10's energies, in HSE06's gap of 0.60 eV on r²SCAN's structure, has (+1/0) at 0.44 eV; (0/−1) at 0.58 eV.", "At a charge of +1, with three unpaired electrons and 69% of the atoms' spin on one Re, it has 6 Te at 2.74 to 2.77 Å, where Bi had 6 Te at 3.06 to 3.22 Å, and lies 0.3 Å off the site. At a charge of 0, with two unpaired electrons and 75% of the atoms' spin on one Re, it has 6 Te at 2.70 to 2.80 Å, where Bi had 6 Te at 3.06 to 3.22 Å, and lies 0.3 Å off the site.", "In HSE06 some of the charge is in a band at a charge of +2, so that state is left out.", "The defect's own relaxation in HSE06 gained 0.03 eV at +4, 0.03 eV at +3, 0.01 eV at +1, 0.01 eV at 0, 0.04 eV at −1 and 0.03 eV at −2.", "At a charge of 0 the defect can capture a hole from the valence-band top, which frees 0.45 eV. The atoms then move, by 1.7 amu^½ Å in mass-weighted distance, and give 0.09 eV to phonons, so the emission peaks at 0.36 eV. Of that relaxation, 0.04 eV is the correction for the cell's size, mostly for the ions' polarisation beyond it. The motion and its forces are only those within the cell. They relax too little within the cell for the phonons' energy to be told from noise, but by a classical estimate the band is 0.16 eV wide at half its height at 300 K. As it came, that energy is 14 meV, for a Huang–Rhys factor of 6.0, which is only for information. The two states' parabolas cross 0.37 eV up, which is the classical barrier to capture without light. Any error in HSE06's gap passes into these energies. This isn't the light of a transition within Re's own d or f shells, which wasn't calculated. With so little relaxation the barrier can't be told from noise either. This hybrid's light, as it's calculated here, wasn't checked against measurement.", "Where Re has a partly filled d or f shell, its levels are less sure, since its starting structures and spins come from semilocal functionals, and a hybrid too can misplace such a shell."], "on DD-RSH-CAM": ["Our DFT code then relaxed the perfect cell and seven of the defect's structures in DD-RSH-CAM, on the same lattice but without dispersion forces. The perfect cell's atoms moved by up to 0.02 Å, which gained 0.00 eV, and the defect's structures were given the same moves beforehand. The valence-band top and the gap of 0.47 eV are DD-RSH-CAM's by our DFT code for the crystal's own cell, whose atoms were relaxed likewise, but on a k-mesh and with its symmetry kept. That widened the gap by 0.01 eV. DD-RSH-CAM's share of exact exchange falls from 100% at short range to 3% at long range, which is the inverse of the crystal's electronic permittivity, and is half way between at 0.4 Å.", "At each structure's end our DFT code searched for a lower electronic state, with the net spin free. The atoms were held in that search, so it can miss a state that is lower only once they have moved. At a charge of +4 it found a state 0.14 eV lower, with a net moment of 2.0 μB, which isn't counted, since a carrier is in a band or a wide orbital there, which gains too much by exchange with itself in so small a cell.", "With r²SCAN+rVV10, VASP also relaxed the states that are stable or nearly so in a larger supercell, of 100 atoms whose images lie 15.1 Å apart, and corrected them likewise. That changed their energies by +0.25 eV at +3, +0.28 eV at +2, +0.08 eV at +1, +0.08 eV at 0, +0.03 eV at −1 and 0.00 eV at −2. In that cell they and the perfect crystal were last relaxed with four k-points in place of one, which by itself changed their energies by up to 0.05 eV, except that a state with a trapped or a widely spread carrier kept one, and takes that change from a state without it. DD-RSH-CAM wasn't run in that cell, and its energies at those charges are given the same changes. Any other charge takes the change of the nearest one that was repeated.", "As the Fermi level rises through the gap, the defect's charge goes from +1 to 0. (+1/0) lies 0.36 eV above the valence-band top and 0.11 eV below the conduction-band bottom. No negative state was found to be stable in the gap (though the crossing (0/−1) lies only 0.07 eV inside the conduction band).", "Counting from the valence-band top, the study from r²SCAN+rVV10's energies, in HSE06's gap of 0.6 eV, has (+1/0) at 0.44 eV; (0/−1) at 0.58 eV. That puts (+1/0) 0.17 eV and (0/−1) 0.03 eV below HSE06's conduction-band bottom.", "At a charge of +1, with three unpaired electrons and 72% of the atoms' spin on one Re, it has 6 Te at 2.74 to 2.78 Å, where Bi had 6 Te at 3.06 to 3.23 Å, and lies 0.3 Å off the site. At a charge of 0, with two unpaired electrons and 78% of the atoms' spin on one Re, it has 6 Te at 2.70 to 2.80 Å, where Bi had 6 Te at 3.06 to 3.23 Å, and lies 0.3 Å off the site.", "In DD-RSH-CAM some of the charge is in a band at a charge of +3 and +2, so those are left out.", "The defect's own relaxation in DD-RSH-CAM gained 0.02 eV at +4, 0.01 eV at +1, 0.01 eV at 0, 0.03 eV at −1 and 0.02 eV at −2.", "Where Re has a partly filled d or f shell, its levels are less sure, since its starting structures and spins come from semilocal functionals, and a hybrid too can misplace such a shell."]}, "run_times": ["HSE06 single point, with a search for lower states, in our DFT code, 2 runs (50 atoms): 384 to 821 s each on 8 vCPUs (AMD EPYC, Intel Xeon).", "HSE06 relaxation, with a search for lower states, in our DFT code, 8 runs (50 atoms): 300 to 3,756 s each on 8 vCPUs (AMD EPYC, Intel Xeon).", "HSE06 band edges of the host in our DFT code, 2 runs (10 atoms): 20 to 21 s each on 16 vCPUs (Intel Xeon).", "HSE06 relaxation of the host's own cell in our DFT code (10 atoms): 47 s on 8 vCPUs (AMD EPYC).", "DD-RSH-CAM single point, with a search for lower states, in our DFT code (50 atoms): 683 s on 8 vCPUs (Intel Xeon).", "DD-RSH-CAM relaxation, with a search for lower states, in our DFT code, 8 runs (50 atoms): 619 to 4,242 s each on 8 vCPUs (AMD EPYC, Intel Xeon).", "DD-RSH-CAM band edges of the host in our DFT code, 2 runs (10 atoms): 20 to 38 s each on 16 vCPUs (AMD EPYC, Intel Xeon).", "DD-RSH-CAM relaxation of the host's own cell in our DFT code (10 atoms): 58 s on 8 vCPUs (AMD EPYC).", "HSE06 single point of a reference in our DFT code, 2 runs (2 atoms): 20 to 69 s each on 8 vCPUs (AMD EPYC, Intel Xeon).", "r²SCAN+rVV10 single point, with a search for lower states, in our DFT code, 4 runs (50 atoms): 98 to 396 s each on 8 vCPUs (AMD EPYC, Intel Xeon).", "r²SCAN+rVV10 single point of a reference in our DFT code, 2 runs (2 atoms): 6 to 13 s each on 8 vCPUs (AMD EPYC, Intel Xeon)."]}